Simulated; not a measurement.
{"formula": "Ca4Zn", "space_group": "I4/mmm", "property": "optical response and colour of a metal", "method": {"name": "r²SCAN", "program": "dft", "known_error": "In our tests on 21 metals, its reflectance near 633 nm missed the measured one by 4 percentage points in the median, but by 19 to 28 in copper, TiN and AuAl₂, and in an earlier test by 38 in VN."}, "notes": ["The spectrum is that of independent particles, without local fields or spin–orbit coupling. The free electrons' damping isn't calculated, but taken as 0.1 eV. The transitions between bands are smeared by 0.1 eV, and their lifetimes, which would smooth peaks and dips, are left out.", "A reflectance is a flat surface's at normal incidence, and the colour is that of its mirror reflection in daylight. They and ε are means over polarisations. The film is free-standing and has that mean ε, and the sunlight is AM1.5G. The sphere is far smaller than the wavelength, and a value for a range is a mean over photon energy.", "The lowest plasmon is taken as the first energy at which ε₁ rises through zero with an ε₂ under 2, or under 5 if that zero is sharp. The strongest peak of energy loss can lie far higher."], "values": {"unscreened_plasma_energy_of_free_electrons_eV": 4.18, "least_unscreened_plasma_energy_over_polarisations_eV": 3.98, "polarisation_of_plasmon_and_onset": "along c", "lowest_plasmon_eV": 3.96, "interband_onset_eV": null, "width_of_clear_window_above_plasmon_eV": 0.0, "reflectance_percent": {"450 nm": 50, "550 nm": 71, "633 nm": 77, "650 nm": 77}, "permittivity_at_633_nm": {"ε1": -9.2, "ε2": 4.5}, "interband_ε2": {"0.5 eV": 49, "0.75 eV": 31, "1 eV": 15, "1.25 eV": 13, "1.5 eV": 9.6, "2 eV": 4.0, "3 eV": 2.8, "5 eV": 2.9}, "plasmonic_quality_−ε1/ε2_at_633_nm": 2.0, "colour_CIELAB": {"L*": 87, "a*": -2, "b*": 16, "C*": 16}, "sunlight_absorbed_by_an_opaque_piece_percent": 27, "daylight_through_a_10_nm_film_percent": 62, "width_of_hyperbolic_range_eV": 0.0, "absorption_of_a_small_sphere_in_water_um2_per_um3": {"400 to 700 nm": 63, "700 to 1350 nm": 5.4}, "mean_interband_ε2_from_800_to_2500_nm": 21}, "structure": {"cell": {"a": 3.777, "c": 24.702}, "sites": [["Ca", "4e", 0, 0, 0.1907], ["Ca", "4e", 0, 0, 0.4292], ["Zn", "2a", 0, 0, 0]], "relaxed_in": "r²SCAN", "starting_structure": "a calculated one from the Alexandria database"}, "ground_state": {"method": "r²SCAN", "program": "dft", "energy_above_hull_meV_per_atom": 9, "magnetic_order": "none"}, "notes_on_the_results": {"notes": ["The free electrons' plasma energy is 4.18 eV (4.0 across c and 4.6 along c). The plasmon is given for light polarised along c, where the crystal conducts best. With the transitions between bands, the lowest plasmon lies at 3.96 eV, where that polarisation's ε₁ rises through zero and ε₂, with the free electrons' part, is 1.8. By axis, the lowest plasmons are: none under 8 eV (a zero at 4.28 eV is too damped) across c and 3.96 eV along c.", "Up to 8 eV, the mean ε₂ of the transitions between bands has a local peak of 3.2 at 5.8 eV. For light polarised along c, the ε₂ of the transitions between bands is already over 1 at 0.3 eV, the lowest energy that is looked at, so no onset is given. It is over 1 at the plasmon, so no clear window, in which it would stay under 1, opens there.", "At 633 nm, depending on the polarisation, it reflects 79% across c and 73% along c, a contrast of 5 points by the unrounded values.", "Between 0.5 and 5 eV, a small sphere of it in water absorbs with its most prominent peak at 2.60 eV, where its cross-section for each volume is 105 μm² per μm³ and ε is −3.7 + 2.6i for the polarisation that absorbs most. The sphere's plasmon needs ε₁ near −3.5 and a small ε₂.", "From 4.40 eV to 4.87 eV, ε₁ is negative for one polarisation and positive for another, and that is the widest of several such stretches. But to count as hyperbolic it has to be larger in size than ε₂ in both, and no such range is 0.05 eV wide. Within that stretch it comes nearest at 4.64 eV, where ε is −0.38 + 2.6i across c and 1.1 + 3.6i along c."]}, "run_times": {"this_property": ["r²SCAN single point with independent-particle optics (5 atoms, 324 k-points, 68 empty bands, k·p interpolation between the k-points): 4.1 min on 4 vCPUs (AMD EPYC)."]}}